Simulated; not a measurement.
{"formula": "Cs2CrP3O10", "space_group": "P2_1/c", "property": "electric field gradients and quadrupole couplings", "method": {"name": "r²SCAN+U (U = 1 eV on Cr)", "program": "dft", "known_error": "In our tests on 74 crystals, none a known magnet or with a U, 83 quadrupole couplings lay typically 10% from the measured ones, but small ones can be far off, and in four salts with nearly degenerate d orbitals Fe's Mössbauer splittings were mostly 1.6 to 3 times too large."}, "notes": ["The gradients are for atoms at rest. Vzz is the tensor's principal value of largest size. A coupling is the size of eQVzz/h, for the isotope's tabulated quadrupole moment Q (Stone, IAEA, INDC(NDS)-0833, 2021). A site's number counts its element's sites in the structure's order.", "The gradients are those of the magnetic state, whose order, uneven filling of the orbitals or slight distortion can give a site a gradient or an asymmetry that the structure's symmetry forbids. Where it makes a site's atoms differ, the largest is given. An NQR line leaves out the hyperfine field of that order, which would split it.", "The remaining notes are on the crystal's structure and ground state.", "In our tests on oxides, the gap in r²SCAN with a U missed measured ones by 0.5 eV on average, and was about as often too wide as too narrow.", "r²SCAN+U can choose the wrong magnetic order, or give one to a crystal that really has none."], "structure": {"cell": {"a": 12.418, "b": 9.009, "c": 9.629, "beta": 95.68}, "sites": [["Cs", "4e", 0.0386, 0.1031, 0.2358], ["Cs", "4e", 0.3542, 0.1153, -0.0044], ["Cr", "4e", 0.3461, 0.6488, 0.8588], ["P", "4e", 0.1868, 0.717, 0.5695], ["P", "4e", 0.2404, 0.038, 0.5786], ["P", "4e", 0.4497, 0.5793, 0.1803], ["O", "4e", 0.0713, 0.6698, 0.5577], ["O", "4e", 0.1759, 0.1678, 0.6132], ["O", "4e", 0.1871, 0.6103, 0.127], ["O", "4e", 0.2365, 0.7205, 0.4305], ["O", "4e", 0.2592, 0.631, 0.6785], ["O", "4e", 0.2651, 0.0232, 0.4282], ["O", "4e", 0.3546, 0.0468, 0.6731], ["O", "4e", 0.4302, 0.678, 0.303], ["O", "4e", 0.4401, 0.6575, 0.0405], ["O", "4e", 0.447, 0.5059, 0.7819]], "relaxed_in": "r²SCAN+U (U = 1 eV on Cr)", "starting_structure": "a calculated one from the Materials Cloud three-dimensional crystals database, as copied in the data set Massive Atomic Diversity"}, "values": {"sites": {"Cs1": {"Vzz_1e21_V_per_m2": -4.48, "asymmetry": 0.65, "isotope": "133Cs", "quadrupole_coupling_size_MHz": 0.371, "highest_NQR_line_MHz": 0.076}, "Cs2": {"Vzz_1e21_V_per_m2": 5.88, "asymmetry": 0.4, "isotope": "133Cs", "quadrupole_coupling_size_MHz": 0.487, "highest_NQR_line_MHz": 0.103}, "Cr": {"Vzz_1e21_V_per_m2": -0.61, "asymmetry": 0.72, "isotope": "53Cr", "quadrupole_coupling_size_MHz": 2.2, "highest_NQR_line_MHz": 1.19}, "P1": {"Vzz_1e21_V_per_m2": 7.81, "asymmetry": 0.51}, "P2": {"Vzz_1e21_V_per_m2": -7.07, "asymmetry": 0.5}, "P3": {"Vzz_1e21_V_per_m2": 6.15, "asymmetry": 0.11}, "O1": {"Vzz_1e21_V_per_m2": 7.6, "asymmetry": 0.24, "Vzz_axis": "towards a neighbouring P", "isotope": "17O", "quadrupole_coupling_size_MHz": 4.7, "highest_NQR_line_MHz": 1.39}, "O2": {"Vzz_1e21_V_per_m2": 7.31, "asymmetry": 0.04, "Vzz_axis": "towards a neighbouring P", "isotope": "17O", "quadrupole_coupling_size_MHz": 4.53, "highest_NQR_line_MHz": 1.36}, "O3": {"Vzz_1e21_V_per_m2": 12.9, "asymmetry": 0.37, "Vzz_axis": "at 22° to its shortest bond (to P)", "isotope": "17O", "quadrupole_coupling_size_MHz": 7.99, "highest_NQR_line_MHz": 2.34}, "O4": {"Vzz_1e21_V_per_m2": 9.57, "asymmetry": 0.47, "Vzz_axis": "at 12° to its shortest bond (to P)", "isotope": "17O", "quadrupole_coupling_size_MHz": 5.93, "highest_NQR_line_MHz": 1.71}, "O5": {"Vzz_1e21_V_per_m2": 10.1, "asymmetry": 0.42, "Vzz_axis": "towards a neighbouring P", "isotope": "17O", "quadrupole_coupling_size_MHz": 6.26, "highest_NQR_line_MHz": 1.82}, "O6": {"Vzz_1e21_V_per_m2": 8.49, "asymmetry": 0.49, "Vzz_axis": "at 12° to its shortest bond (to P)", "isotope": "17O", "quadrupole_coupling_size_MHz": 5.25, "highest_NQR_line_MHz": 1.51}, "O7": {"Vzz_1e21_V_per_m2": 12.2, "asymmetry": 0.57, "Vzz_axis": "at 27° to its shortest bond (to P)", "isotope": "17O", "quadrupole_coupling_size_MHz": 7.53, "highest_NQR_line_MHz": 2.14}, "O8": {"Vzz_1e21_V_per_m2": 9.77, "asymmetry": 0.14, "Vzz_axis": "towards a neighbouring P", "isotope": "17O", "quadrupole_coupling_size_MHz": 6.05, "highest_NQR_line_MHz": 1.81}, "O9": {"Vzz_1e21_V_per_m2": 9.55, "asymmetry": 0.38, "Vzz_axis": "towards a neighbouring P", "isotope": "17O", "quadrupole_coupling_size_MHz": 5.91, "highest_NQR_line_MHz": 1.73}, "O10": {"Vzz_1e21_V_per_m2": 9.71, "asymmetry": 0.08, "Vzz_axis": "towards a neighbouring P", "isotope": "17O", "quadrupole_coupling_size_MHz": 6.01, "highest_NQR_line_MHz": 1.8}}}, "ground_state": {"method": "r²SCAN+U", "program": "dft", "energy_above_hull_meV_per_atom": 0, "magnetic_order": "antiferromagnetic"}, "notes_on_the_results": {"notes": ["By Löwdin's projections, O3's p orbital along the axis of Vzz holds 1.48 electrons, and the two across it 1.80 each on average; O5's p orbital along the axis of Vzz holds 1.54 electrons, and the two across it 1.78 each on average; O7's p orbital along the axis of Vzz holds 1.49 electrons, and the two across it 1.79 each on average. These counts move charge from anions to cations, so they compare only between sites with like neighbours, and to about 0.03 electron. In our tests such counts followed large changes of a gradient, but not always those of about 10%."]}, "run_times": {"this_property": ["r²SCAN+U single point with electric field gradients (64 atoms, 36 k-points, spin-polarised): 3.5 min on 16 vCPUs (Intel Xeon).", "r²SCAN+U single point (64 atoms, 36 k-points, spin-polarised): 3.3 min on 16 vCPUs (Intel Xeon).", "Together these used 1.8 vCPU-hours."]}}